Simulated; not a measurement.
{"formula": "Ra3CdNb2O9", "space_group": "P-3m1", "property": "refractive index and optical absorption", "method": {"name": "r²SCAN by independent particles, moved to HSE06's gap, without excitons, local fields, phonons or spin–orbit coupling", "program": "dft", "known_error": "In our tests on 54 crystals with direct gaps over 1.2 eV, it missed the refractive index measured below the gap by 3% on average, while Abbe numbers were about a quarter too high, and absorption near the edge was often only half the measured."}, "notes": ["The onsets share the error of HSE06's gap. In our tests on 35 oxides of early transition metals to which it gave over 4 eV, HSE06's gap was always wider than the measured one, mostly an edge of absorption, by 1.0 eV on average.", "The remaining notes are on the crystal's structure and ground state.", "Nearly all the compounds of Ra from which the hull is built are copies of like elements' compounds, so a missing competing phase is likelier than usual.", "In a wide-gap oxide of Ti, V, Nb, Ta, Mo or W, the gap in r²SCAN is typically 0 to 15% below the measured edge of absorption, by our tests."], "caution": "Some of these results are doubtful; see the notes after them.", "structure": {"cell": {"a": 5.96, "c": 7.345}, "sites": [["Ra", "1a", 0, 0, 0], ["Ra", "2d", "1/3", "2/3", 0.3334], ["Cd", "1b", 0, 0, 0.5], ["Nb", "2d", "1/3", "2/3", 0.8304], ["O", "3e", 0.5, 0, 0], ["O", "6i", 0.1781, 0.8219, 0.6866]], "relaxed_in": "r²SCAN", "starting_structure": "a guess, made by putting other elements into another crystal's structure, with its cell estimated from like compounds, by learned potentials and a fit to DFT's volumes"}, "values": {"refractive_index_at_long_wavelengths": 2.12, "electronic_permittivity": 4.49, "refractive_index_at_589_nm": 2.17, "refractive_index_at_589_nm_by_polarisation": {"across c": 2.18, "along c": 2.16}, "birefringence_at_long_wavelengths": 0.022, "birefringence_at_589_nm": 0.024, "abbe_number": 29, "onset_of_direct_absorption_at_1_per_μm_eV": 4.65, "onset_above_band_gap_eV": 0.17, "onset_of_direct_absorption_at_10_per_μm_eV": 4.81, "direct_absorption_at_589_nm_per_μm": 0, "efficiency_of_an_ideal_solar_cell_0.5_μm_thick_by_direct_absorption_percent": 0.0}, "ground_state": {"method": "r²SCAN", "program": "dft", "energy_above_hull_meV_per_atom": 0, "magnetic_order": "none"}, "notes_on_the_results": {"notes": ["Every transition is moved up by 1.00 eV, which makes the least direct gap 4.57 eV, as in HSE06. The band gap in HSE06 is 4.48 eV, and without phonons nothing is absorbed between the two.", "The transition across r²SCAN's least direct gap, at A, is weak: its Kane energy 2|p|²/m is 0.40 eV, as a mean over polarisations (0.60 across c and 0.00 along c). That is summed over the 2 transitions within about 0.03 eV of the lowest. The first transition at that point whose mean Kane energy is 1 eV or more lies 1.21 eV higher.", "Some polarisation reaches 1 per μm at 4.61 eV, and at 4.76 eV all of them do, a spread of 0.15 eV. By axis, it is first reached at 4.61 eV across c and 4.76 eV along c.", "Up to 12 eV, the mean ε₂, smoothed by 0.1 eV, has peaks of 6.2 at 6.0 eV and 5.1 at 9.2 eV.", "Spin–orbit coupling, which is left out, narrows the least direct gap by 0.08 eV, and may move the onsets by as much."]}, "run_times": {"this_property": ["HSE06 single point with band energies (15 atoms, 36 k-points, bands at 3 k-points): 29 s on 16 vCPUs (Intel Xeon).", "r²SCAN single point with independent-particle optics, 2 runs (15 atoms, 100 k-points): 29 s (1 k-point for the optics, 53 empty bands) and 21 min (73 empty bands, k·p interpolation between the k-points) on 4 vCPUs (Intel Xeon).", "Together these used 94 vCPU-minutes."]}}